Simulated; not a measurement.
{"formula": "Sr5Br8Cl2", "space_group": "P4/n", "property": "orbital make-up of the electronic states", "method": {"name": "r²SCAN+rVV10, with Löwdin's projections of the states", "program": "our DFT code", "known_error": "In our tests on 61 crystals, our DFT code and VASP agreed within 0.05 eV on a centre and 1 point on a share nine times in ten, but another choice of orbitals often changes a share by 10 to 60% of itself, and typically moves a centre by 0.1 eV, or by 0.3 for an early metal's d and 0.7 for a metal's p."}, "notes": ["Our DFT code projects the states on free atoms' orbitals, made orthogonal by Löwdin's method, and our own script averages over energy, so counts and shares are approximate.", "A shell's centre is the mean energy of the middle 80% of its filled states, over all its element's atoms, and its marks are the means around their 10% and 90% points. Its count includes its share of the bonds, so a formally empty shell has one too.", "Energies are from the valence-band top, and states are counted down to −17 eV. A shell may have gaps between its marks, so its centre is a mean and needn't be a level. Weight in a distant band can pull a mark far out, and the centre too.", "The shares of the highest filled and the lowest empty state are means over any states that are degenerate with them. Those within 0.3 eV can differ, since a flatter band nearby can outweigh that state.", "The rest of the states lies in shells that aren't named, such as most elements' outer s, or in no orbital, as between the atoms. Most metals' empty p shells aren't projected on, so their neighbours' counts and shares take in part of that weight.", "The empty d shell of Sr is projected on for the shares, and not for the counts.", "The d shell of Sr is wide enough to take in part of the neighbours' states, so its weight in the filled states can be too high.", "These states are calculated without spin–orbit coupling, which would split Br 4p.", "The remaining notes are on the crystal's structure and ground state.", "The gap of a halide in r²SCAN+rVV10 is typically 25 to 35% too narrow, by our tests."], "values": {"filled_shells": {"Br 4p": {"electrons_per_atom": 5.8, "centre_eV": -1.23, "lower_mark_eV": -2.4, "upper_mark_eV": -0.3}, "Cl 3p": {"electrons_per_atom": 5.8, "centre_eV": -2.1, "lower_mark_eV": -2.9, "upper_mark_eV": -0.9}}, "shares_within_0.3_eV_of_the_valence_band_top_percent": {"Br 4p": 93, "Cl 3p": 3, "Sr 4d": 3, "the rest": 1}, "shares_within_0.3_eV_of_the_conduction_band_bottom_percent": {"Sr 4d": 83, "Br 4p": 3, "the rest": 14}, "shares_of_the_highest_filled_state_percent": {"Br 4p": 95, "Sr 4d": 3, "Cl 3p": 2, "the rest": 1}, "shares_of_the_lowest_empty_state_percent": {"Sr 4d": 88, "Br 4p": 2, "the rest": 10}}, "structure": {"origin_choice": 2, "cell": {"a": 11.449, "c": 6.93}, "sites": [["Sr", "2c", 0.25, 0.25, 0.1331], ["Sr", "8g", 0.0966, 0.6053, 0.2496], ["Br", "8g", 0.0366, 0.3403, 0.3711], ["Br", "8g", 0.0397, 0.1606, 0.8859], ["Cl", "2a", 0.25, 0.75, 0], ["Cl", "2b", 0.25, 0.75, 0.5]], "relaxed_in": "r²SCAN+rVV10", "starting_structure": "a calculated one from the Materials Project"}, "ground_state": {"method": "r²SCAN+rVV10", "program": "our DFT code", "energy_above_hull_meV_per_atom": 0, "magnetic_order": "none"}, "run_times": {"this_property": ["Our DFT code, r²SCAN+rVV10 single point with density of states, 2 runs (30 atoms, 36 k-points, 200-point k-mesh for the density of states): 66 to 75 s each on 16 vCPUs (AMD EPYC).", "Of these, the runs added for the analysis of the shells (methods run: r²SCAN+rVV10) used 20 vCPU-minutes.", "Of these, the runs added for the analysis of the band edges (methods run: r²SCAN+rVV10) used 18 vCPU-minutes.", "A calculation may also rest on runs that weren't added for it."]}}